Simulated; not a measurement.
{"defect": "a vacancy of O", "place": "6.3 Å into the amorphous HfO₂ from interface 1, monolayer WSe₂ under amorphous HfO₂", "stack": "amorphous HfO₂ on monolayer WSe₂", "series": ["the O vacancy in a stack of amorphous HfO₂ on monolayer WSe₂, by its depth at interface 1, monolayer WSe₂ under amorphous HfO₂"], "model": "The clean cell has 210 atoms and is 13.2 × 11.4 Å in the plane. It repeats 6 Å of monolayer WSe₂ and 14 Å of amorphous HfO₂, with no vacuum. The periodic stack alternates unstrained monolayer WSe₂ with amorphous HfO₂, whose outermost O atoms are 12 Å apart, across van der Waals gaps. Two Se atoms have weak bonds, of 3.2 and 3.3 Å, to exposed Hf. The oxide's faces have 2.7 hydroxyl groups per nm². The oxide was melted and quenched alone, between flat walls, on the learned potential NEP89, and then annealed on the learned potential PET-MAD, while a restraint kept the film from polarising along the normal. This one was chosen from 8 that r²SCAN+rVV10 relaxed, by their energies, gaps, built-in fields and odd coordinations. r²SCAN+rVV10 aged it by keeping whichever of 126 local disturbances lowered it, and relaxed its atoms and its period. It is one model of many possible local structures.", "method": "Plane-wave PAW DFT in our DFT code, with waves that fade out about a cutoff of 510 eV and end at 561, the one k-point (¼, ¼, ¼) and 0.01 eV of Gaussian smearing. The meta-GGA r²SCAN and the screened hybrid HSE06 each relaxed all the atoms, at a fixed lattice. In this stack r²SCAN has rVV10 and HSE06 has D3(BJ), and the others have no dispersion. In the model that corrects for periodic images, the sheet has its bulk crystal's permittivities over one layer's spacing, and a further 0.6 Å of vacuum, with smoothed edges, parts it from the insulator on each side. That width was fitted to the far atoms' potentials in 58 charged states of such stacks with glasses, and in five with h-BN. The learned potential PET-MAD, which knows no charge, relaxed 36 starts near this site and proposed 4 forms. Rough neutral single points, and then the relaxed states' orbitals, suggested which charges could be stable with the Fermi level between about -1.6 and 3.2 eV on HSE06's scale below. No charge past ±4 was tried, nor past ±2 in a cell that differs from the clean one only by an O atom or an added H. r²SCAN relaxed the likeliest forms, and some that were built by rule, with the charge +2, +1 or 0. In each charge that it held, it also relaxed any new form among the lowest two that another learned potential found from those forms and 32 or more distortions. That search had two rounds, whose starts and forms are counted together, repeats included. The second had more and other distortions, and handed up to twice as many forms to r²SCAN. HSE06 relaxed the lowest of them and further starts, with the charge +2, +1 or 0. Each charge's lowest state was then solved again, in every functional, with a free spin and a search for lower electronic states. A charge counts only if it stays at the defect. Its periodic images are removed by this study's own solution of Komsa and Pasquarello's model, with a Gaussian charge and a fitted dipole between layers of calculated permittivity, lined up at the far atoms. As a check, HSE06 relaxed each state again in a cell of twice the area, without that search. A layer's band edges are calculated apart, in the same functional on a k-mesh, and lined up by the potential at its inner atoms. They are the bulk material's, and lack a thin layer's confinement, though a monolayer's are those of the lone sheet. A crystal's have r²SCAN's shift from spin–orbit coupling, which nothing else has, and a glass's lie in the tails of its bands. No energy has vibrations or temperature.", "known_errors": "Against 10 measured levels of dangling bonds at Si and SiC under SiO₂, HSE06 was 0.58 eV off on average (28% of the gap). That failed our check, as it did no better between like cases than predicting no change. On Si its +1/0 levels were on average 0.31 eV too low (28%), and its 0/−1 levels 0.13 eV too high (12%). On SiC those of a C adatom over a second-layer C, which may not be the measured centre, were 2.01 eV too high (62%). Against 46 measured levels of main-group defects in bulk crystals, placed in the middle of such stacks' channels, HSE06 gave a value for 43, and was 0.13 eV off on average (7% of the gap). That missed our marks, but beat predicting no change between like cases. Against 24 measured levels of transition metals placed likewise, HSE06 was 0.18 eV off on average (13% of the gap). That passed our check. Against 9 measured levels in insulators, which are less surely assigned, HSE06 gave a value for 7, and was 0.54 eV off on average (8% of the insulator's calculated gap), mostly too low. That missed our marks, but beat predicting no change between like cases. Against 36 measured valence offsets at insulators, HSE06 was 0.73 eV off on average (36% of their size), mostly too low. That missed our marks, but beat predicting no change between like cases. HSE06's isotropic hyperfine couplings were a median of 22% from 9 measured ones. That missed our marks, but beat predicting no change between like cases. A 4×4 k-mesh moved r²SCAN's formation energies of seven defects by up to 0.03 eV (about 1%) in a stack on Si that is 12 Å wide, and a Si vacancy's by 0.18 eV (about 5%) in one of 11 Å. The search for forms had one round unless the method says two, and it can miss a lower one, above all in a glass. After one round, a harder search put some charge over 0.1 eV lower in r²SCAN in 18 of 70 random defects, by 0.55 eV on average (19% of those formation energies) and up to 1.3. After two, a third round did so in 8 of 50 others, by 0.47 eV on average (23% of those formation energies) and up to 1.0. A state with fewer than two unpaired electrons had our DFT code's light search for lower electronic states, and its standard one lowered none of 180 such states. In 139 defects, VASP's r²SCAN levels on the same structures differed by 0.02 eV on average (0.8% of the first layer's HSE06 gap).", "notes": ["In r²SCAN charge +2 lies 1.06 eV lower, by its relaxation alone, once the defect has moved to a site nearby, which isn't counted here.", "In HSE06's charge +2 the stack has rebonded well beyond the defect, and an atom over 5 Å away has moved by over 1 Å. Its energy and levels include that rearrangement.", "A cell of twice the area moves HSE06's energy of charge +2 by +0.28 eV, so the values aren't converged to better than that.", "No vacancy was annealed. An ionic glass can close up around an ionised one, so charge +2 may reach lower forms, which would raise its levels. In two bulk cells of amorphous IGZO, anneals gained 0.5 to 0.9 eV, though much of that may have been the glass's own ageing.", "The defect may have further levels in its own layer's wider gap, since a charge whose orbital lies in the bands of monolayer WSe₂ can't be kept on it here.", "A level within about 1 eV of an edge of amorphous HfO₂ may be that of a carrier which the glass traps by itself, beside the defect.", "At a level outside the gap of monolayer WSe₂, one of the two charges would in time give its carrier to those bands. It stays at the defect here, since this thin cell's gap is wider or its own atoms hold it.", "In the cell of twice the area, the stack rearranged far from the defect in charge +1, so that gives no check."], "conventions": "Edges, levels and orbitals count from each functional's own valence edge of monolayer WSe₂, where that layer comes nearest to the defect. A formation energy has the Fermi level there, and exchanges atoms with O₂ molecules. Atoms keep their numbers in the clean stack. The near atoms' places count from the defect's centre, with z across the layers. Each is at its periodic image nearest that, so a bond may cross the cell's edge. An IAO charge is an atom's charge in our DFT code's intrinsic atomic orbitals. A distortion leaves out any shift of the whole sheet against the film.", "the_site_in_the_clean_stack_in_HSE06": {"atoms": [{"atom": "O142", "bonds_angstrom": ["Hf 2.041", "Hf 2.094", "Hf 2.175"], "bond_angles_degrees": [100.3, 102.6, 154.1], "iao_charge": -0.77}], "distances_between_its_neighbours_angstrom": [3.24, 3.33, 4.03]}, "band_edges_eV": {"HSE06": {"monolayer WSe₂": {"valence": 0.0, "conduction": 1.75}, "amorphous HfO₂": {"conduction": 3.22}}, "HISS": {"monolayer WSe₂": {"valence": 0.0, "conduction": 1.82}, "amorphous HfO₂": {"valence": -2.87, "conduction": 3.49}}, "TASK": {"monolayer WSe₂": {"valence": 0.0, "conduction": 1.49}, "amorphous HfO₂": {"valence": -1.86, "conduction": 3.46}}, "r²SCAN": {"monolayer WSe₂": {"valence": 0.0, "conduction": 1.41}, "amorphous HfO₂": {"valence": -1.8, "conduction": 2.61}}}, "lowest held charges as the Fermi level rises through the gap of monolayer WSe₂": {"HSE06": ["+2"], "HISS": ["+2"], "TASK": ["+2"], "r²SCAN": ["+2"]}, "charge_transition_levels": [{"charges": "+2/+1", "against monolayer WSe₂": {"over the conduction edge": ["HSE06", "HISS", "TASK", "r²SCAN"]}, "in_HSE06": {"both_charges_can_be_the_lowest": false, "note": "The two charges differ in their bonds, so the distortion and any relaxation energy include that rebonding, which may have a barrier.", "from the edges of monolayer WSe₂, eV": {"under_conduction": -0.5}, "from the edges of amorphous HfO₂, eV": {"over_valence": 4.59, "under_conduction": 0.97}, "at the fixed atoms of charge +1": {"vertical_level_eV": 0.98, "relaxation_energy_eV": 1.27}}}, {"charges": "+2/0", "eV": {"HSE06": 2.17, "HISS": 2.32, "TASK": 2.37, "r²SCAN": 1.82}, "against monolayer WSe₂": {"over the conduction edge": ["HSE06", "HISS", "TASK", "r²SCAN"]}, "in_HSE06": {"both_charges_can_be_the_lowest": true, "mass_weighted_distortion_angstrom_root_u": 28.7, "note": "The two charges differ in their bonds, so the distortion and any relaxation energy include that rebonding, which may have a barrier.", "from the edges of monolayer WSe₂, eV": {"over_valence": 2.17, "under_conduction": -0.42}, "from the edges of amorphous HfO₂, eV": {"over_valence": 4.5, "under_conduction": 1.05}, "eV in a cell of twice the area": 2.01}}, {"charges": "+1/0", "eV": {"HSE06": 2.08, "HISS": 2.21, "TASK": 2.26, "r²SCAN": 1.88}, "against monolayer WSe₂": {"over the conduction edge": ["HSE06", "HISS", "TASK", "r²SCAN"]}, "in_HSE06": {"both_charges_can_be_the_lowest": false, "note": "The two charges differ in their bonds, so the distortion and any relaxation energy include that rebonding, which may have a barrier.", "from the edges of monolayer WSe₂, eV": {"over_valence": 2.08, "under_conduction": -0.33}, "from the edges of amorphous HfO₂, eV": {"over_valence": 4.42, "under_conduction": 1.14}, "at the fixed atoms of charge 0": {"vertical_level_eV": 0.69, "relaxation_energy_eV": 1.39}}}], "charge_states": [{"charge": "+2", "formation_energy_eV": {"HSE06": 2.28, "HISS": 2.15, "r²SCAN": 3.16}, "in_HSE06": {"net_spin_moment_mu_B": 0, "atoms": [{"atom": "Hf75", "bonds_angstrom": {"O133": 1.875, "O148": 1.995, "O179": 2.007, "O180": 2.051, "O169": 2.084}, "iao_charge": 1.49, "iao_charge_in_the_clean_stack": 1.53}, {"atom": "Hf72", "bonds_angstrom": {"O189": 2.002, "O110": 2.035, "O197": 2.038, "O182": 2.055, "O195": 2.224, "O174": 2.244}, "iao_charge": 1.56, "iao_charge_in_the_clean_stack": 1.58}, {"atom": "Hf53", "bonds_angstrom": {"O133": 1.921, "O120": 2.077, "O134": 2.078, "O110": 2.097, "O161": 2.182, "O167": 2.276}, "iao_charge": 1.57, "iao_charge_in_the_clean_stack": 1.57}, {"atom": "Hf49", "bonds_angstrom": {"O181": 2.028, "O111": 2.067, "O170": 2.142, "O202": 2.158, "O130": 2.169, "O167": 2.199}, "iao_charge": 1.63, "iao_charge_in_the_clean_stack": 1.6}, {"atom": "O133", "bonds_angstrom": {"Hf75": 1.875, "Hf53": 1.921}, "bond_angles_degrees": [134.8], "iao_charge": -0.68, "iao_charge_in_the_clean_stack": -0.74}, {"atom": "Hf51", "bonds_angstrom": {"O106": 2.02, "O122": 2.068, "O195": 2.081, "O189": 2.116, "O126": 2.152, "O140": 2.212, "O174": 2.717}, "iao_charge": 1.58, "iao_charge_in_the_clean_stack": 1.57}, {"atom": "O139", "bonds_angstrom": {"Hf81": 2.05, "Hf79": 2.073, "Hf89": 2.104}, "bond_angles_degrees": [105.0, 108.2, 121.3], "iao_charge": -0.77, "iao_charge_in_the_clean_stack": -0.76}, {"atom": "Hf54", "bonds_angstrom": {"O114": 1.968, "O164": 2.084, "O127": 2.088, "O191": 2.095, "O177": 2.166, "O102": 2.276}, "iao_charge": 1.53, "iao_charge_in_the_clean_stack": 1.52}], "distances_across_the_defect_angstrom": {"Hf75–Hf53": 3.5, "Hf72–Hf53": 3.9, "Hf75–Hf72": 5.46}, "new_bonds_angstrom": {"Hf49–O130": 2.17, "Hf72–O174": 2.24, "Hf72–O195": 2.22, "Hf91–O163": 2.41}, "broken_bonds_angstrom": {"Hf49–O133": 3.34, "Hf51–O139": 3.1, "Hf54–O148": 3.39, "Hf55–O110": 3.51, "Hf59–O137": 2.95, "Hf62–O178": 3.3, "Hf72–O192": 3.75, "Hf79–O182": 2.86, "Hf80–O194": 3.21}, "largest_move_of_a_host_atom_angstrom": {"within 5 Å": 1.37, "beyond": 1.36}, "included_correction_for_periodic_images_eV": 0.1, "near_atoms_angstrom": {"O110": [0.16, -0.18, -1.97], "O133": [1.97], "Hf75": [-0.8, 1.2, 1.64], "Hf53": [1.38, 1.3, -1.11], "O148": [-0.46, -0.72, 2.08], "O120": [2.61, -0.03, -0.11], "O179": [-2.68, 0.93, 1.01], "O192": [-2.07, -2.24, 0.38], "O157": [-2.85, 0.09, -1.74], "Hf72": [-2.11, -2.59], "O161": [2.27, -2.6], "Hf66": [-0.84, -2.78, 1.93], "O199": [0.79, -3.38, 0.85], "O189": [2.14, -2.19, -2.04], "O180": [1.35, 3.41], "Hf87": [-1.32, 0.7, -3.41], "O111": [2.53, 1.93, 2.13], "O167": [2.68, 2.98, -0.29], "O182": [-0.97, -3.55, -1.72], "O169": [-1.75, 2.89, 2.4], "O197": [-1.45, -1.51, -3.59], "O134": [2.75, 1.68, -2.62], "O127": [-3.65, -1.2], "O177": [-1.53, -2.1, 3.99], "O195": [1.41, -1.62, -4.4], "Hf49": [2.44, 3.94, 1.67], "O202": [0.44, 4.72, 1.42], "O164": [-1.26, 0.24, 5.11], "Hf79": [0.6, -5.25, -0.04], "Hf54": [-3.01, -0.56, 4.31], "O139": [1.89, -4.73, -1.58], "O126": [4.14, -1.25, -3.17], "O174": [0.46, -4.0, -3.79], "O191": [-3.15, 1.53, 4.31], "Hf51": [2.95, -2.91, -3.85], "O181": [2.05, 3.97, 3.66], "O140": [4.38, -3.65], "Hf81": [3.76, -4.83, -0.76], "O170": [2.59, -5.54, 0.79], "O130": [4.56, 4.3, 1.92], "Hf89": [1.38, 5.56, -3.28], "O102": [-5.23, -0.15, 4.02], "O106": [2.97, -4.9, -4.22], "O114": [-3.94, -1.24, 5.91], "O122": [4.79, -3.2, -4.76]}}, "change of HSE06's formation energy in a cell of twice the area, eV": 0.28}, {"charge": "+1", "formation_energy_eV": {"HSE06": 4.53, "HISS": 4.57, "r²SCAN": 4.92}, "in_HSE06": {"net_spin_moment_mu_B": 1, "atoms": [{"atom": "Hf75", "bonds_angstrom": {"O148": 2.001, "O179": 2.04, "O133": 2.053, "O180": 2.055, "O169": 2.213}, "iao_charge": 1.28, "iao_charge_in_the_clean_stack": 1.53}, {"atom": "Hf72", "bonds_angstrom": {"O110": 2.001, "O189": 2.018, "O197": 2.086, "O182": 2.124, "O192": 2.27, "O199": 2.309}, "iao_charge": 1.6, "iao_charge_in_the_clean_stack": 1.58}, {"atom": "Hf53", "bonds_angstrom": {"O133": 1.998, "O120": 2.093, "O167": 2.14, "O161": 2.164, "O110": 2.186, "O134": 2.195}, "iao_charge": 1.45, "iao_charge_in_the_clean_stack": 1.57}, {"atom": "Hf54", "bonds_angstrom": {"O114": 1.979, "O191": 2.097, "O164": 2.098, "O177": 2.105, "O127": 2.113}, "iao_charge": 1.52, "iao_charge_in_the_clean_stack": 1.52}, {"atom": "O148", "bonds_angstrom": {"Hf75": 2.001, "Hf66": 2.086, "Hf92": 2.171}, "bond_angles_degrees": [96.0, 109.4, 153.9], "iao_charge": -0.77, "iao_charge_in_the_clean_stack": -0.78}, {"atom": "Hf55", "bonds_angstrom": {"O186": 1.919, "O107": 1.987, "O158": 1.99, "O134": 2.08, "O161": 2.251}, "iao_charge": 1.52, "iao_charge_in_the_clean_stack": 1.51}, {"atom": "O110", "bonds_angstrom": {"Hf72": 2.001, "Hf87": 2.163, "Hf53": 2.186}, "bond_angles_degrees": [107.6, 112.9, 133.7], "iao_charge": -0.78, "iao_charge_in_the_clean_stack": -0.77}, {"atom": "Hf62", "bonds_angstrom": {"O166": 2.002, "O112": 2.025, "O183": 2.042, "O138": 2.051, "O199": 2.247, "O170": 2.511}, "iao_charge": 1.61, "iao_charge_in_the_clean_stack": 1.61}], "distances_across_the_defect_angstrom": {"Hf75–Hf53": 3.14, "Hf72–Hf53": 3.85, "Hf75–Hf72": 4.3}, "new_bonds_angstrom": {"Hf49–O130": 2.47, "Hf72–O199": 2.31, "Hf91–O163": 2.33}, "broken_bonds_angstrom": {"Hf54–O148": 3.17, "Hf55–O110": 3.7, "Hf62–O178": 3.1, "Hf80–O163": 2.84}, "largest_move_of_a_host_atom_angstrom": {"within 5 Å": 1.22, "beyond": 0.48}, "hirshfeld_spins": {"Hf75": 0.45}, "hyperfine_couplings_MHz": [{"atom": "Hf75", "isotope": "Hf-177", "isotropic": 377.5, "principal_values": [362.3, 372.8, 397.3]}, {"atom": "O110", "isotope": "O-17", "isotropic": -46.1, "principal_values": [-59.3, -39.7, -39.2]}, {"atom": "Hf53", "isotope": "Hf-177", "isotropic": 29.4, "principal_values": [19.2, 27.4, 41.7]}, {"atom": "O133", "isotope": "O-17", "isotropic": -11.4, "principal_values": [-26.4, -4.2, -3.6]}], "localised_orbitals": [{"eV": 1.36, "spin": "up", "filling": 1.0, "share_on_the_near_atoms": 0.85, "largest_shares": {"Hf75": 0.37, "Hf53": 0.15, "O110": 0.1, "O133": 0.1}}], "included_correction_for_periodic_images_eV": 0.05, "near_atoms_angstrom": {"O110": [-0.06, -1.37], "Hf75": [-0.69, 1.28, 1.56], "Hf53": [1.38, 1.64, -0.77], "Hf72": [-0.08, -1.88, -1.29], "O148": [-0.59, -0.63, 2.15], "O120": [2.58, 0.11, 0.0], "O192": [-1.87, -2.02, 0.09], "O133": [0.6, 2.66, 0.76], "O179": [-2.65, 1.02, 1.04], "O199": [0.62, -2.97, 0.62], "O189": [1.82, -1.9, -1.98], "O161": [0.13, 2.36, -2.39], "O157": [-2.96, -1.64], "Hf87": [-1.26, 0.71, -3.07], "Hf66": [-1.03, -2.66, 2.01], "O197": [-1.32, -1.52, -2.93], "O180": [0.26, 1.4, 3.37], "O134": [2.76, 1.71], "O183": [0.78, -2.5, 3.13], "O182": [-0.84, -3.85, -1.56], "Hf92": [0.19, -0.71, 4.18], "O167": [2.84, 3.14, -0.3], "O169": [-1.68, 3.07, 2.4], "O112": [3.21, -1.37, 2.64], "Hf62": [2.38, -3.1, 2.01], "O127": [-3.5, -1.29], "O138": [3.34, -2.95, 0.2], "O107": [-0.08, 0.93, -4.59], "O177": [-1.55, -2.02, 4.09], "Hf55": [1.52, 2.01, -4.13], "Hf54": [-2.98, -0.49, 4.23], "O164": [-1.27, 0.35, 5.1], "O191": [-3.16, 1.6, 4.17], "O158": [2.96, 0.93, -4.98], "O170": [2.41, -5.33, 0.86], "O186": [1.83, 3.9, -4.3], "O166": [3.81, -4.09, 3.01], "O102": [-5.18, -0.15, 3.91], "O114": [-3.91, -1.25, 5.81]}}}, {"charge": "0", "formation_energy_eV": {"HSE06": 6.62, "HISS": 6.78, "r²SCAN": 6.8}, "in_HSE06": {"net_spin_moment_mu_B": 0, "atoms": [{"atom": "Hf75", "bonds_angstrom": {"O148": 1.992, "O179": 2.008, "O133": 2.014, "O180": 2.12, "O169": 2.349}, "iao_charge": 1.22, "iao_charge_in_the_clean_stack": 1.53}, {"atom": "Hf72", "bonds_angstrom": {"O110": 2.002, "O189": 2.019, "O197": 2.078, "O182": 2.238, "O192": 2.333}, "iao_charge": 1.36, "iao_charge_in_the_clean_stack": 1.58}, {"atom": "Hf53", "bonds_angstrom": {"O133": 2.032, "O120": 2.1, "O110": 2.144, "O134": 2.163, "O167": 2.218, "O161": 2.231}, "iao_charge": 1.33, "iao_charge_in_the_clean_stack": 1.57}, {"atom": "Hf54", "bonds_angstrom": {"O114": 1.995, "O177": 2.06, "O191": 2.087, "O127": 2.109, "O164": 2.119, "O102": 2.23}, "iao_charge": 1.51, "iao_charge_in_the_clean_stack": 1.52}, {"atom": "O148", "bonds_angstrom": {"Hf75": 1.992, "Hf66": 2.063, "Hf92": 2.145}, "bond_angles_degrees": [100.4, 112.3, 147.2], "iao_charge": -0.75, "iao_charge_in_the_clean_stack": -0.78}, {"atom": "Hf65", "bonds_angstrom": {"O190": 1.912, "O144": 2.026, "O125": 2.067, "O187": 2.091, "O177": 2.177, "O183": 2.435}, "iao_charge": 1.55, "iao_charge_in_the_clean_stack": 1.55}, {"atom": "O178", "bonds_angstrom": {"Hf95": 2.123, "Hf62": 2.174, "Hf67": 2.176}, "bond_angles_degrees": [92.3, 100.2, 166.3], "iao_charge": -0.82, "iao_charge_in_the_clean_stack": -0.86}], "distances_across_the_defect_angstrom": {"Hf75–Hf53": 3.17, "Hf72–Hf53": 3.38, "Hf75–Hf72": 3.95}, "broken_bonds_angstrom": {"Hf54–O148": 3.1, "Hf65–O178": 3.02}, "largest_move_of_a_host_atom_angstrom": {"within 5 Å": 0.47, "beyond": 0.33}, "localised_orbitals": [{"eV": 1.02, "spin": "both", "filling": 1.0, "share_on_the_near_atoms": 0.91, "largest_shares": {"Hf75": 0.27, "Hf72": 0.19, "O110": 0.07}}], "included_correction_for_periodic_images_eV": 0.0, "near_atoms_angstrom": {"Hf75": [-0.7, 1.11, 1.46], "Hf72": [-1.58, -1.37], "Hf53": [1.36, 1.42, -0.93], "O110": [0.44, 0.08, -2.33], "O148": [-0.67, -0.7, 2.28], "O133": [0.52, 2.47, 0.6], "O120": [2.63, -0.02, -0.08], "O192": [-1.86, -2.01, 0.13], "O179": [-2.66, 1.0, 1.04], "O189": [1.77, -2.12, -1.83], "O157": [-2.9, 0.2, -1.66], "O199": [0.72, -3.21, 0.98], "O161": [0.08, 2.41, -2.46], "Hf66": [-0.97, -2.72, 2.03], "O180": [0.23, 1.36, 3.35], "O197": [-1.39, -1.46, -3.02], "Hf87": [-1.31, 0.77, -3.37], "O182": [-0.76, -3.72, -1.51], "O134": [2.78, 1.68, -2.54], "O167": [2.83, 2.98, -0.36], "O169": [-1.66, 3.03, 2.41], "O183": [0.7, -2.52, 3.43], "Hf92": [0.15, -0.67, 4.27], "O127": [-3.59, -1.21, 2.38], "Hf62": [2.32, -3.35, 2.38], "O177": [-1.68, -2.01, 4.17], "Hf54": [-3.03, -0.46, 4.27], "O164": [-1.31, 0.4, 5.15], "O191": [-3.16, 1.62, 4.17], "O144": [-1.05, -4.38, 3.26], "Hf65": [-0.63, -3.67, 5.11], "O187": [0.26, -2.0, 6.0], "O178": [1.89, -4.82, 3.91], "O102": [-5.21, -0.1, 3.95], "Hf67": [1.15, 4.93, 5.08], "O114": [-3.96, -1.21, 5.86], "O125": [-2.45, -4.25, 5.9], "Hf95": [3.66, -4.69, 5.08], "O190": [0.1, -5.14, 6.08]}}, "change of HSE06's formation energy in a cell of twice the area, eV": -0.04}], "to_add_to_HSE06's_formation_energies_eV": {"with O from amorphous HfO₂ that is in equilibrium with the element Hf": -5.25}, "agreement_of_the_functionals": {"formation_energies_of_one_sign": "3 of 3"}, "run_times": ["r²SCAN relaxation in our DFT code, 13 runs (209 to 210 atoms): 117 to 1,366 s each on 16 vCPUs (AMD EPYC, Intel Xeon).", "search of the defect's forms with the learned potential PET-MAD, 2 runs (209 atoms): 253 to 363 s each on 16 vCPUs (AMD EPYC).", "r²SCAN single point with a search for lower states in our DFT code, 4 runs (209 to 210 atoms): 329 to 813 s each on 32 vCPUs (AMD EPYC, AMD EPYC 9755).", "r²SCAN rough single points on the proposed forms in our DFT code (209 atoms): 94 s on 16 vCPUs (AMD EPYC).", "relaxations with a learned potential, and not DFT, 6 runs (209 atoms): 8 to 18 s each on one shared H100.", "HSE06 relaxation in our DFT code, 2 runs (210 to 420 atoms): 37 to 58 s each on one H200.", "HSE06 single point with a search for lower states in our DFT code (210 atoms): 66 s on one H200.", "HSE06 relaxation in our DFT code, 3 runs (209 atoms): 689 to 1,505 s each on 32 vCPUs (AMD EPYC, Intel Xeon).", "HSE06 single point with a search for lower states in our DFT code, 5 runs (209 atoms): 1,349 to 2,243 s each on 32 vCPUs (AMD EPYC).", "HISS single point with a search for lower states in our DFT code, 3 runs (209 atoms): 1,727 to 2,098 s each on 32 vCPUs (AMD EPYC).", "HISS single point with a search for lower states in our DFT code (210 atoms): 122 s on one H200.", "TASK single point with a search for lower states in our DFT code, 4 runs (209 to 210 atoms): 349 to 805 s each on 32 vCPUs (AMD EPYC, Intel Xeon).", "HSE06 relaxation in our DFT code, 3 runs (419 atoms): 88 to 233 s each on one H100."]}